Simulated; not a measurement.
{"formula": "Fe4ZnGa11", "space_group": "P2/m", "property": "relaxed structure and formation energy", "method": {"name": "r²SCAN", "program": "dft", "known_error": "On alloys and other crystals with few anions or none in our tests, it missed measured formation enthalpies by 0.05 eV per atom and volumes by 1.5% on average. Its competing phases and elements may have used any of our builds. Put on one zero, their energies agreed within 0.13 meV per atom in nine of ten, but about one magnetic run in fifty ended in another state."}, "notes": ["A learned potential took the relaxation's first steps, and DFT finished it. No distortion of lower symmetry was looked for, except any that an order of spins or orbitals brings, so the crystal may be unstable against one.", "The hull is built from a list of measured and predicted phases of these elements, in the same method. Most of those were relaxed by a learned potential and then loosely by DFT, which in a few left the potential's cell as it was.", "In our tests the cohesive energies of 22 transition metals missed by 0.4 eV per atom on average, and a compound carries its elements' errors in proportion.", "A label such as Fe1 counts that element's sites, in the structure's order.", "Our list of phases has no other structure of this formula, so none was compared.", "r²SCAN puts the magnetic metals Cr, Fe and Co too low in energy beside many of their compounds, so one that has been made can seem unstable, most of all where that element is among its competing phases. In our tests, the formation energies of CoSb, Co₂P, Zr₂Co, HfCo₂, FeGe, FeSi and Cr₃Si lay about 0.1 to 0.2 eV per atom above measured ones, but those of Pt's alloys with Cr or Fe (CrPt₃, FePt, FePt₃ and Fe₃Pt) lay about as far below.", "Its gap is called direct or indirect in the zone of the magnetic cell, which is twice as large as the crystal's primitive cell and folds its bands.", "r²SCAN can choose the wrong magnetic order, or give one to a crystal that really has none."], "caution": "Some of these results are doubtful; see the notes after them.", "values": {"formation_energy_eV_per_atom": -0.075, "energy_above_hull_meV_per_atom": 22, "cohesive_energy_eV_per_atom": 3.29, "band_gap_eV": 0.07, "gap_is_direct": false, "least_direct_gap_eV": 0.13, "density_g_per_cm3": 7.0, "volume_Å3_per_atom": 15.66, "magnetic_order": "antiferromagnetic", "kind_of_order_is_decided_in_this_method": false, "net_moment_μB_per_formula_unit": 0.0, "dimensions_of_bonding": 3, "is_polar": false, "nearest_neighbours_Å": {"Fe–Ga": 2.33, "Fe–Zn": 2.44}, "neighbours": {"Fe1": "7 Ga at 2.35 to 2.47 Å, 1 Zn at 2.44 Å and 1 Fe at 2.57 Å", "Fe2": "8 Ga at 2.33 to 2.49 Å and 1 Fe at 2.76 Å", "Zn": "2 Fe at 2.44 Å (180° apart) and 8 Ga (4 at 2.77 and 4 at 2.89 Å)", "Ga1, Ga2 and Ga3": "2 Fe at 2.33 to 2.35 Å (180° apart) and 8 Ga at 2.80 to 2.93 Å", "Ga4": "3 Fe (1 at 2.37, 1 at 2.45 and 1 at 2.47 Å), 1 Zn at 2.77 Å and 4 Ga at 2.80 to 2.90 Å", "Ga5": "3 Fe (1 at 2.40, 1 at 2.48 and 1 at 2.49 Å), 5 Ga at 2.75 to 3.08 Å and 1 Zn at 2.89 Å"}, "lowest_mixture_of_other_formulas": [{"formula": "FeGa3", "space_group": "P4_2/mnm", "share_of_atoms": 0.85, "formation_energy_eV_per_atom": -0.103, "structure_is_from": "the Materials Project"}, {"formula": "Fe3Ga4", "space_group": "C2/m", "share_of_atoms": 0.087, "formation_energy_eV_per_atom": -0.113, "structure_is_from": "the Materials Project"}, {"formula": "Zn", "share_of_atoms": 0.062}], "energy_above_that_mixture_meV_per_atom": 22}, "structure": {"cell": {"a": 6.184, "b": 6.482, "c": 6.251, "beta": 91.29}, "sites": [["Fe", "2m", 0.1523, 0, 0.6431], ["Fe", "2n", 0.3453, 0.5, 0.1558], ["Zn", "1a", 0, 0, 0], ["Ga", "1b", 0, 0.5, 0], ["Ga", "1g", 0.5, 0, 0.5], ["Ga", "1h", 0.5, 0.5, 0.5], ["Ga", "4o", 0.1517, 0.2411, 0.337], ["Ga", "4o", 0.3399, 0.2626, 0.8433]], "relaxed_in": "r²SCAN", "before_relaxation": {"source": "a guess, made by putting other elements into another crystal's structure, and relaxing or resizing it with learned potentials", "space_group": "P2/m", "cell": {"a": 6.188, "b": 6.397, "c": 6.238, "beta": 90.71}, "sites": [["Fe", "2m", 0.1576, 0, 0.6458], ["Fe", "2n", 0.3462, 0.5, 0.1536], ["Zn", "1a", 0, 0, 0], ["Ga", "1b", 0, 0.5, 0], ["Ga", "1g", 0.5, 0, 0.5], ["Ga", "1h", 0.5, 0.5, 0.5], ["Ga", "4o", 0.1519, 0.2374, 0.3378], ["Ga", "4o", 0.3415, 0.2586, 0.8452]]}}, "notes_on_the_results": {"notes": ["The formation energy is relative to ferromagnetic bcc Fe, hcp Zn and α-Ga.", "The relaxed crystal is itself among the listed phases, one built by analogy with a form of Co₄ZnGa₁₁.", "The magnetic order is undecided, since the lowest states are too close to rank with confidence.", "Calculated moments can open a gap as narrow as this crystal's in one that is really a metal, as r²SCAN's do in TaSe₂, though a real gap may also be wider."]}, "run_times": {"relaxation_and_ground_state": ["The learned potential PET-OMat, first guess at the structure, which DFT may not use (16 atoms): 12 s on 4 vCPUs (Intel Xeon).", "r²SCAN single point (16 atoms, 36 k-points, spin-polarised): 6.2 min on 4 vCPUs (Intel Xeon).", "r²SCAN single point, 3 runs (spin-polarised, light settings): from 5.3 min (16 atoms, 144 k-points) to 13 min (32 atoms, 100 k-points) on 16 vCPUs, summing to 29 min.", "r²SCAN relaxation, 6 runs (spin-polarised): from 34 s (16 atoms, 90 k-points, 6 steps) to 2.6 min (32 atoms, 180 k-points, 5 steps) on 16 vCPUs (Intel Xeon), summing to 9.2 min.", "r²SCAN single point, 46 runs: from 13 s (16 atoms, 200 k-points, light settings) to 1.9 min (32 atoms, 112 k-points, spin-polarised, light settings) on 16 vCPUs (Intel Xeon), summing to 47 min.", "r²SCAN single point with band energies, 2 runs (32 atoms, 180 k-points, spin-polarised): 99 s (bands at 20 k-points) and 3.5 min (bands at 93 k-points) on 16 vCPUs (Intel Xeon).", "Together these used 25 vCPU-hours."]}}